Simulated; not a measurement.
{"reaction": "SnMe3(CF3) → SnMe3 + CF3", "what": "Loss of CF3 from trimethyl(trifluoromethyl)tin as a radical, in the gas", "ligands": {"Me": "methyl", "CF3": "trifluoromethyl"}, "about": "Each species is calculated as one uncharged molecule in vacuum, in its lowest form found, whatever its form in a real solid, liquid or vapour. Molecules are chosen to fill series, and some have never been made.", "series": ["Loss of CF3 from MMe3(CF3) as a radical, in the gas", "Loss of X from SnMe3X as a radical, in the gas", "Loss of CF3 from Sn(CF3)Z3 as a radical, in the gas"], "method": {"program": "The DFT code, in Gaussian basis sets, with all electrons and scalar relativity (X2C).", "structures": "Shapes, conformers and spins were searched with the learned potential OrbMol-v2. The lowest few of each spin were then relaxed in PBE0-D3(BJ), which also gave the harmonic vibrations. That used x2c-TZVPPall on C and H, and the energies' basis on other atoms.", "energies": "Single points on those structures, each with a search for lower electronic states, in x2c-TZVPPall (quadruple zeta from K on) with added diffuse functions, and with no counterpoise correction. Open shells are unrestricted, and so is a singlet where that lowers it. Each species has the spin that is lowest in ωB97M-V, which is the main method. ωB97M(2) is a double hybrid.", "CCSD(T)": "On restricted Hartree–Fock orbitals, in x2c-TZVPPall, plus MP2's change on going to x2c-QZVPPall with added diffuse functions. Hf to Hg instead have cc-pwCVTZ-PP and cc-pwCVQZ-PP, with core potentials. The valence is correlated, with any shells just under it, and the rest is frozen. It isn't extrapolated to a complete basis.", "thermal_terms": "An ideal gas at 1 bar, of rigid rotors with PBE0-D3(BJ)'s unscaled harmonic vibrations. The entropy of modes under about 100 cm⁻¹ is damped by Grimme's formula. Only one conformer counts, so entropies and free energies of floppy molecules are rough. All the methods share these terms, and the spin–orbit shift.", "charges_and_bond_orders": "Intrinsic charges and spin populations come from the DFT code's own form of intrinsic atomic orbitals, and bond orders are Wiberg–Mayer indices in similar orbitals.", "spin_orbit_coupling": "Its shift is that of self-consistent two-component PBE0, in a triple-zeta basis with spin–orbit core potentials on heavy atoms. A light degenerate radical has its first-order lowering instead, and a free F, Cl or Br atom has its hydride's shift plus that lowering (an atom's from the DFT code's built-in PBE atom)."}, "check_against_measurements": "On 36 measured main-group bond enthalpies (nearly all to H, halogens or alkyls, and none of them to Ga or In), ωB97M-V is off by a mean of 10 kJ/mol (3.1%), and passes the marks that were set beforehand. Its changes between like molecules are 18% off, and 40 of the 40 clear ones have the right sign. The other methods' mean errors are PBE0-D3(BJ) 4.7% on 39, r²SCAN-D4 5.4% on 39, ωB97M(2) 3.3%, CCSD(T) 3.3% on 38. Cases that the two ωB97M functionals were probably fitted to don't count for those.", "check_of_the_search": "Of 139 random reactions that were searched again, with 2.5 times the effort and other random starts, 0 of 263 species and 2 of 32 saddles came out over 4 kJ/mol lower. The largest fall in a barrier was 41 kJ/mol (13%). The reaction enthalpies moved by a mean of 0.1 kJ/mol (0.04%). That leaves out 1 whose repeat hadn't ended.", "products_less_reactants": {"enthalpy_at_298_K_kJ_per_mol": {"ωB97M-V": 301.6, "PBE0-D3(BJ)": 278.8, "r²SCAN-D4": 268.8, "ωB97M(2)": 300.5, "CCSD(T)": 298.6}, "agreement": "The 5 values agree on its sign. They span 33 kJ/mol, or 11% of ωB97M-V's.", "its_parts_kJ_per_mol": {"ωB97M-V electronic energy": 308.6, "spin–orbit shift": -0.3, "PBE0-D3(BJ) zero-point energy": -6.4, "heating to 298 K": -0.3}, "PBE0-D3(BJ)_entropy_at_298_K_J_per_mol_K": 176, "ωB97M-V_Gibbs_energy_at_1_bar_kJ_per_mol": {"298 K": 249, "500 K": 212, "700 K": 175}, "D3(BJ)_dispersion's_part_of_PBE0's_value_kJ_per_mol": 7.8}, "the_broken_bond_in_PBE0-D3(BJ)": {"ligand": "CF3", "distances_Å": {"Sn–C": 2.217}, "bond_order": 0.76, "relaxed_force_constant_N_per_m": 186, "ligand's_intrinsic_charge_e": -0.34, "ligand's_Bader_charge_e": -0.54, "electronic_energy_to_part_the_unrelaxed_fragments_kJ_per_mol": 318, "their_relaxation_afterwards_kJ_per_mol": {"the rest": -7, "the ligand": -26}}, "ceilings_on_the_rate": {"method": "A rough ceiling, as no path was searched: the equilibrium constant, times the rate at which the two products would rejoin if every collision of hard spheres 5 Å across did so, and at most kT/h. A barrier to rejoining, a change of spin or the need to line up makes the real rate lower, perhaps by powers of ten. It's the forward rate alone, in the high-pressure limit, so a small molecule at a reactor's pressure can be far slower, and a surface far faster. The rates aren't checked against measurements, and an error of 10 kJ/mol changes one 8-fold at 300 °C. The methods share their entropies, whose error can be tenfold too, and isn't in the spread.", "200 °C": {"log10_of_the_rate_per_s": {"ωB97M-V": -14.2, "PBE0-D3(BJ)": -11.7, "r²SCAN-D4": -10.6, "ωB97M(2)": -14.1, "CCSD(T)": -13.8}, "spread_across_methods_in_powers_of_ten": 3.6, "in_ωB97M-V": {"set_by": "the products' parting", "ΔH_kJ_per_mol": 299, "log10_of_the_prefactor_of_exp(−ΔH/RT)_per_s": 18.9}}, "300 °C": {"log10_of_the_rate_per_s": {"ωB97M-V": -8.4, "PBE0-D3(BJ)": -6.3, "r²SCAN-D4": -5.4, "ωB97M(2)": -8.3, "CCSD(T)": -8.1}, "spread_across_methods_in_powers_of_ten": 3.0, "in_ωB97M-V": {"set_by": "the products' parting", "ΔH_kJ_per_mol": 298, "log10_of_the_prefactor_of_exp(−ΔH/RT)_per_s": 18.8}}, "400 °C": {"log10_of_the_rate_per_s": {"ωB97M-V": -4.3, "PBE0-D3(BJ)": -2.5, "r²SCAN-D4": -1.7, "ωB97M(2)": -4.2, "CCSD(T)": -4.0}, "spread_across_methods_in_powers_of_ten": 2.5, "in_ωB97M-V": {"set_by": "the products' parting", "ΔH_kJ_per_mol": 296, "log10_of_the_prefactor_of_exp(−ΔH/RT)_per_s": 18.7}}}, "species": [{"species": "SnMe3(CF3)", "name": "trimethyl(trifluoromethyl)tin", "formula": "C4H9F3Sn", "spin": "singlet", "starts_relaxed": {"by the learned potential": 16, "by DFT, until clearly higher": 2}, "in_PBE0-D3(BJ)": {"bonds_to_the_centre": [{"ligand": "Me", "count": 3, "distances_Å": {"Sn–C": 2.138}, "bond_order": 0.89, "relaxed_force_constant_N_per_m": 218, "ligand's_intrinsic_charge_e": -0.26}, {"ligand": "CF3", "count": 1, "distances_Å": {"Sn–C": 2.217}, "bond_order": 0.76, "relaxed_force_constant_N_per_m": 186, "ligand's_intrinsic_charge_e": -0.34}], "angles_degrees": {"C–Sn–C": [106, 113]}, "centre's_charge_e": {"intrinsic": 1.14, "Bader": 1.61}, "dipole_moment_D": 3.35, "highest_filled_level_eV": -8.15, "orbital_gap_eV": 7.65, "zero_point_energy_kJ_per_mol": 318.9, "entropy_at_298_K_J_per_mol_K": 462, "strongest_harmonic_infrared_bands_[cm⁻¹,km/mol]": [[545, 48], [729, 36], [792, 162], [1094, 398], [1170, 218]], "atoms_Å": "Sn 0.000 0.000 0.000; C -2.117 0.219 0.205; H -2.517 -0.587 0.818; H -2.595 0.190 -0.774; H -2.345 1.172 0.681; C 0.908 1.608 -1.078; H 1.991 1.493 -1.072; H 0.651 2.558 -0.612; H 0.558 1.614 -2.110; C 0.575 -1.924 -0.733; H 0.157 -2.704 -0.098; H 0.209 -2.063 -1.750; H 1.661 -2.011 -0.733; F 0.514 1.293 2.666; C 0.816 0.125 2.058; F 2.163 0.021 2.090; F 0.344 -0.852 2.864"}}, {"species": "SnMe3", "name": "trimethyltin", "formula": "C3H9Sn", "spin": "doublet", "⟨S²⟩_in_ωB97M-V": 0.752, "starts_relaxed": {"by the learned potential": 16, "by DFT, until clearly higher": 1}, "in_PBE0-D3(BJ)": {"bonds_to_the_centre": [{"ligand": "Me", "count": 3, "distances_Å": {"Sn–C": 2.164}, "bond_order": 0.91, "relaxed_force_constant_N_per_m": 194, "ligand's_intrinsic_charge_e": -0.28}], "angles_degrees": {"C–Sn–C": [108]}, "centre's_charge_e": {"intrinsic": 0.84, "Bader": 1.14}, "centre's_intrinsic_spin_population": 0.81, "dipole_moment_D": 0.38, "highest_filled_level_eV": -5.3, "orbital_gap_eV": 2.93, "zero_point_energy_kJ_per_mol": 280.2, "entropy_at_298_K_J_per_mol_K": 373, "strongest_harmonic_infrared_bands_[cm⁻¹,km/mol]": [[513, 70], [776, 134], [3052, 39], [3145, 23], [3166, 16]], "atoms_Å": "Sn 0.000 0.000 0.000; C 1.465 -0.328 1.559; H 2.473 -0.183 1.174; H 1.284 0.391 2.361; H 1.377 -1.337 1.961; C -1.965 -0.223 0.880; H -2.063 0.494 1.698; H -2.096 -1.230 1.273; H -2.740 -0.026 0.140; C 0.196 2.050 -0.667; H -0.552 2.279 -1.426; H 0.046 2.709 0.191; H 1.188 2.225 -1.080"}}, {"species": "CF3", "name": "trifluoromethyl radical", "formula": "CF3", "smiles": "F[C](F)F", "spin": "doublet", "⟨S²⟩_in_ωB97M-V": 0.752}], "run_times": ["search over shapes, conformers and spins, with the learned potential OrbMol-v2, 3 runs (4 to 17 atoms): 13 to 94 s each on 4 vCPUs (AMD EPYC).", "PBE0-D3(BJ) relaxations and vibrations, in the DFT code (17 atoms): 211 s on 8 vCPUs (AMD EPYC).", "single points in four functionals, with PBE0's charges and bond orders, in the DFT code (17 atoms): 123 s on 8 vCPUs (AMD EPYC).", "PBE0-D3(BJ) relaxations and vibrations, in the DFT code, 2 runs (4 to 13 atoms): 25 to 248 s each on 4 vCPUs (AMD EPYC).", "single points in four functionals, with PBE0's charges and bond orders, in the DFT code, 2 runs (4 to 13 atoms): 10 to 102 s each on 4 vCPUs (AMD EPYC).", "PBE0 single points without and with spin–orbit coupling, in the DFT code (17 atoms): 16 s on 8 vCPUs (AMD EPYC).", "CCSD(T) in a triple-zeta basis, and MP2 in a quadruple-zeta one, in the DFT code, 2 runs (13 to 17 atoms): 183 to 421 s each on 16 vCPUs (AMD EPYC).", "PBE0 single points without and with spin–orbit coupling, in the DFT code, 2 runs (4 to 13 atoms): 5 to 35 s each on 4 vCPUs (AMD EPYC).", "CCSD(T) in a triple-zeta basis, and MP2 in a quadruple-zeta one, in the DFT code (4 atoms): 17 s on 4 vCPUs (AMD EPYC).", "PBE0-D3(BJ) single points of the two unrelaxed fragments, in the DFT code (13 atoms): 9 s on 4 vCPUs (AMD EPYC)."]}